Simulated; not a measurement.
{"formula": "LiZnNbO4", "space_group": "P4_322", "property": "large polarons", "method": {"name": "r²SCAN, by Fröhlich's model and Feynman's solution of it, from the band masses, the Born charges and the vibrations at Γ", "program": "dft", "known_error": "In our tests on six simple semiconductors and halides, the electrons' coupling lay within 20% of the value that follows from measurements in five (listed by Devreese, arXiv:cond-mat/0004497) and was half of it in CuCl (whose measured phonon we took from memory), and holes, edges of d or f bands and compounds of Pb, Bi or Po weren't tested."}, "notes": ["Masses are in electron masses, at the polar phonons' energy from each band edge, and α is the Fröhlich coupling. The model leaves out short-range forces, which can trap a carrier whatever its α.", "Here k is in the reciprocal vectors of the cell that is given.", "The remaining notes are on the crystal's structure and ground state.", "In a wide-gap oxide of Ti, V, Nb, Ta, Mo or W, the gap in r²SCAN is typically 0 to 15% below the measured edge of absorption, by our tests."], "values": {"electron_frohlich_coupling": 2.47, "electron_polaron_binding_meV": 187, "electron_polaron_mass_m_e": 1.8, "hole_frohlich_coupling": 3.93, "hole_polaron_binding_meV": 304, "hole_polaron_mass_m_e": 7.7, "mean_longitudinal_polar_phonon_meV": 73}, "structure": {"cell": {"a": 6.075, "c": 8.356}, "sites": [["Li", "4a", 0, 0.2153, 0], ["Zn", "4c", 0.2589, 0.2589, 0.625], ["Nb", "4b", 0.5, 0.2128, 0], ["O", "8d", 0.0163, 0.2631, 0.2529], ["O", "8d", 0.2657, 0.4816, 0.0159]], "relaxed_in": "r²SCAN", "starting_structure": "a measured one from the Crystallography Open Database"}, "ground_state": {"method": "r²SCAN", "program": "dft", "energy_above_hull_meV_per_atom": 0, "magnetic_order": "none"}, "notes_on_the_results": {"notes": ["ε∞ is 4.22 and ε₀ is 16.2, and 1/ε∞ − 1/ε₀, as a mean over directions, is 0.175. The longitudinal polar modes that screen most lie between 41 and 103 meV.", "Electrons, at Γ: the conductivity mass is 1.1, and α uses ⟨√m⟩² = 1.0. Summed over the polar modes, α is 2.47, and with a mean phonon of 73 meV the length √(ħ/2mω) is 7.1 Å. The polaron is bound by 187 meV, and its mass is 1.8.", "Holes, at M: the conductivity mass is 2.9, and α uses ⟨√m⟩² = 2.6. Summed over the polar modes, α is 3.93, and with a mean phonon of 73 meV the length √(ħ/2mω) is 4.5 Å. The polaron is bound by 304 meV, and its mass is 7.7. So heavy a carrier, with so short a length, may really be a small polaron, which this model doesn't describe. Another valley at a point near k = (0.09, 0.07, 0.21), 0.11 eV further from the gap, is left out.", "Each band within 0.12 eV of an edge is calculated out to 0.4 Å⁻¹ from it, and interpolated smoothly between the calculated directions. The conductivity mass is from the carriers' mean squared speed in those bands, by Boltzmann's weights. Their kT is set to two fifths of the phonons' energy, so that a parabolic band's current would be carried at that energy.", "For the coupling and the range of masses, a band is taken as a parabola in each direction, which understates α and the polaron's mass where it flattens further out. Where it doesn't reach the phonons' energy, the parabola is fitted where it comes nearest to that, and is rough. In the coupling, a split-off band counts by its Boltzmann factor at 300 K, or is left out if it's over 0.04 eV away and flat in some direction. A polaron's mass is the conductivity mass times the factor that Feynman's whole solution gives for the ellipsoid that best fits its band."]}, "run_times": {"this_property": ["r²SCAN DFPT Γ-point phonons, permittivity and Born charges with their ground state (28 atoms, 36 k-points, further k-points of its own for the field's response): 75 s on 16 vCPUs (AMD EPYC).", "r²SCAN single point with band energies, 4 runs (28 atoms, 36 k-points): from 12 s to 30 s (both of those: bands at 49 k-points) on 16 vCPUs, summing to 81 s.", "r²SCAN single point with band energies (28 atoms, 36 k-points, bands at 18 k-points): 26 s on 4 vCPUs (Intel Xeon).", "Together these used 43 vCPU-minutes."]}}